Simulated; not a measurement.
{"formula": "Ag2CuSbTe4", "space_group": "I-42m", "property": "band gap", "method": {"name": "HSE06, without phonons or spin–orbit coupling, but for the values that name the coupling", "program": "dft", "known_error": "In our tests HSE06 closed several narrow gaps, of up to 0.3 eV, and an optical one of 0.75 eV. A zero can also be false where the real crystal has a lower symmetry."}, "notes": ["The calculation keeps the crystal's symmetry, so it could miss a gap that needs orbitals or charges to order, or atoms to pair."], "structure": {"cell": {"a": 6.198, "c": 12.793}, "sites": [["Ag", "4d", 0, 0.5, 0.25], ["Cu", "2a", 0, 0, 0], ["Sb", "2b", 0, 0, 0.5], ["Te", "8i", 0.2304, 0.2304, 0.1226]], "relaxed_in": "r²SCAN+rVV10", "starting_structure": "a calculated one from the Alexandria database"}, "values": {"band_gap_eV": 0.0, "band_gap_with_spin_orbit_eV": 0.0}, "ground_state": {"method": "r²SCAN+rVV10", "program": "dft", "energy_above_hull_meV_per_atom": 78, "band_gap_eV": 0.0, "band_gap_with_spin_orbit_eV": 0.0, "magnetic_order": "none"}, "notes_on_the_results": {"notes": ["When HSE06 is made self-consistent with spin–orbit coupling, there is still no gap."]}, "run_times": {"this_property": ["HSE06 single point with band energies (8 atoms, 75 k-points, bands at 7 k-points): 2.5 min on 16 vCPUs (AMD EPYC).", "HSE06 single point (8 atoms, 75 k-points): 59 s on 16 vCPUs (AMD EPYC).", "r²SCAN+SOC single point with band energies (8 atoms, 147 k-points, with a search for the band edges over many further k-points): 29 s on 16 vCPUs (AMD EPYC).", "HSE06+SOC single point with band energies (8 atoms, 75 k-points, bands at 3 k-points): 5.3 min on 32 vCPUs (AMD EPYC).", "r²SCAN single point, 2 runs (8 atoms): 11 s (36 k-points) and 32 s (392 k-points) on 4 vCPUs (AMD EPYC).", "r²SCAN single point with band energies (8 atoms, 200 k-points, bands at 99 k-points): 15 s on 16 vCPUs (AMD EPYC).", "Together these used 4.0 vCPU-hours."]}}